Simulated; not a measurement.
{"formula": "TaNb2B6", "space_group": "P6/mmm", "property": "Bader charges", "method": {"name": "r²SCAN, with Bader's analysis of the density", "program": "our DFT code", "known_error": "In our tests on over 100 crystals, our DFT code's and VASP's mean charges of an element differed by 0.01 e in the median, and by about 0.3 e at most, in perchlorates, where our DFT code's match a calculation with all the electrons."}, "notes": ["A Bader charge is not an oxidation state: in a salt it's usually smaller, and in an alloy it also counts how the atoms share the space.", "Our own script averages the atoms' charges, and gives any maximum of the density on a bond between two like atoms of a non-metal or metalloid to those atoms.", "Electrons between the atoms, as in an electride, count as an atom's unless the density has a maximum there.", "The values leave out spin–orbit coupling."], "structure": {"cell": {"a": 3.097, "c": 9.962}, "sites": [["Ta", "1a", 0, 0, 0], ["Nb", "2e", 0, 0, 0.332], ["B", "2d", "1/3", "2/3", 0.5], ["B", "4h", "1/3", "2/3", 0.1649]], "relaxed_in": "r²SCAN", "starting_structure": "a calculated one, made by putting other elements into a structure from the Materials Project or the Crystallography Open Database and relaxing it with the learned potential PET-OMat"}, "values": {"mean_charges_e": {"Ta": 1.56, "Nb": 1.4, "B": -0.73}, "mean_basin_volumes_Å3": {"Ta": 11.3, "Nb": 11.4, "B": 8.1}}, "ground_state": {"method": "r²SCAN", "program": "our DFT code", "energy_above_hull_meV_per_atom": 24, "magnetic_order": "none"}, "run_times": {"this_property": ["Our DFT code, r²SCAN single point with Bader charges (9 atoms, 1,280 k-points): 23 s on 4 vCPUs (AMD EPYC)."]}}